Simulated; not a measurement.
{"formula": "Ba3AuIn3", "space_group": "C2/m", "property": "Mössbauer parameters", "of": {"nucleus": "197Au"}, "method": {"name": "r²SCAN", "program": "dft", "known_error": "Those of linear gold(I) were 11 to 38% too small, and those of square-planar gold(III) up to 1.9 mm/s off, most of all where the measured one is near zero."}, "notes": ["Spin–orbit coupling is left out, which can move the gradients at and beside Au and In. In our tests it moved some heavy elements' by next to nothing, and Bi's in Bi₂Se₃ by over half.", "The line was fitted to shifts from −1.47 to +2.45 mm/s, so one outside that range may be further off."], "structure": {"cell": {"a": 13.367, "b": 4.44, "c": 17.666, "beta": 105.76}, "sites": [["Ba", "4i", 0.0057, 0, 0.3896], ["Ba", "4i", 0.1204, 0, 0.9228], ["Ba", "4i", 0.2314, 0, 0.2393], ["Au", "4i", 0.3114, 0, 0.6259], ["In", "4i", 0.3072, 0, 0.4594], ["In", "4i", 0.4046, 0, 0.9219], ["In", "4i", 0.4837, 0, 0.7696]], "relaxed_in": "r²SCAN", "starting_structure": "a calculated one from the Alexandria database"}, "values": {"sites": {"Au": {"isomer_shift_mm_per_s": null, "quadrupole_splitting_mm_per_s": -2.8, "Vzz_1e21_V_per_m2": -25.5, "asymmetry": 0.46, "Vzz_axis": "at 53° to its shortest bond (to In)"}}}, "ground_state": {"method": "r²SCAN", "program": "dft", "energy_above_hull_meV_per_atom": 74, "magnetic_order": "none"}, "notes_on_the_results": {"notes": ["The parameters are for atoms at rest. Velocities are for the γ ray of 77.3 keV. The splitting has the sign of eQVzz, for the ground level's tabulated quadrupole moment Q of +547 mb (Stone, IAEA, INDC(NDS)-0833, 2021).", "At Au the isomer shift comes out as +4.84 mm/s.", "By Löwdin's projections in the DFT code, Au's d orbitals hold 9.65 electrons, and dxy + dx²−y² − (dxz + dyz)/2 − dz² is +0.02, with z along the axis of Vzz. These counts move charge from anions to cations, so they compare only between sites with like neighbours, and to about 0.03 electron. A positive imbalance makes Vzz more positive, but uneven p orbitals, which aren't counted, often outweigh it.", "The isomer shift is against a source in Pt, from the density at the nucleus by a straight line that is fitted to the measured shifts of 12 sites. It misses those by nearly a fifth of their range, so the shift isn't given as a value."]}, "run_times": {"this_property": ["r²SCAN single point with electric field gradients (14 atoms, 441 k-points): 36 s on 16 vCPUs (Intel Xeon).", "r²SCAN single point with electric field gradients on a coarser k-mesh as a check (14 atoms, 216 k-points): 1.9 min on 4 vCPUs (Intel Xeon).", "r²SCAN single point (14 atoms, 216 k-points): 33 s on 16 vCPUs (AMD EPYC).", "Together these used 26 vCPU-minutes."]}}